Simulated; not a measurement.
{"molecule": "MoO(OEt)", "what": "The cross section and rate for the ionisation of ethoxooxomolybdenum by electrons, with its polarisability, in the gas", "formula": "C2H5MoO2", "ligands": {"OEt": "ethoxo"}, "about": "Each species is calculated as one molecule in vacuum, in its lowest form found. Molecules are chosen to fill series, and some have never been made.", "series": ["The ions of Mo(O)X, in the gas", "The ions of MoOₙ(OEt), in the gas"], "method": {"structure": "The lowest form found of the neutral, a quartet, from starts that the learned potential OrbMol-v2 proposed. It was relaxed in ωB97X-D3(BJ), in PySCF.", "cross_section": "The binary-encounter-Bethe (BEB) model of Kim and Rudd (Phys. Rev. A 50, 3954), a formula with no fitted constant, on the binding and kinetic energies of Hartree–Fock orbitals from PySCF 2.15.1. Those are in def2-TZVP. The level with the largest share (99%) of the orbital that ωB97X-D3(BJ)'s ion lacks is moved to ωB97M-V's vertical ionisation energy, as is any that lies above that, and the others keep Hartree–Fock's energies, which are often too deep. The rates depend strongly on those levels, so they're rougher than the peak. It's the total over all the ions that a collision gives, but leaves out excitation followed by autoionisation. Orbitals of like energies are listed together. Atoms beyond Ne have that basis uncontracted, and SBKJC core potentials, after Huo and Kim (Chem. Phys. Lett. 319, 576). Ionisation from those cores is left out.", "on_G₀W₀'s_levels": "The same sum, on ωB97X-D3(BJ)'s orbitals in that basis, with their binding energies from PySCF's G₀W₀ (density-fitted, by analytic continuation), and with no level moved. Each estimates a band of the photoelectron spectrum, without spin–orbit coupling, though beyond about 20 eV a real band often breaks up into satellites. Levels that DFT puts deeper than 40 eV only keep DFT's energies, and are marked so. A level's make-up is Löwdin's, in the free atoms' orbitals. Each spin has levels of its own, which only roughly stand for the ion's multiplets.", "dipole_and_polarisability": "ωB97M-V without its VV10 term, in PySCF, with all electrons in x2c-TZVPPall and diffuse functions. The polarisability is the electronic part alone, from the dipole in small static fields."}, "checks_against_measurements": ["On 1 measured peak cross section of a transition metal's compound, BEB on Hartree–Fock's levels is off by 0.30 Å² (2.0%), but that is too few to judge. BEB on G₀W₀'s levels is off by 9.7%.", "The rates, and the cross sections away from the peak, aren't checked.", "On 23 measured first photoelectron bands of transition metals' compounds (mostly closed shells), G₀W₀ is off by a mean of 0.25 eV (2.6%) and at most 0.7 eV, which passes the limit of 5% that was set beforehand. Their deeper levels aren't checked.", "On 16 measured polarisabilities (of hydrides, halides, three metallocenes and OsO4), ωB97M-V is off by a mean of 0.31 Å³ (3.6%), which passes the limit of 6% that was set beforehand, as do its trends. It had no case like this one, so this counts as unchecked."], "vertical_ionisation_energy_eV": {"ωB97M-V": 7.66, "PBE0-D3(BJ)": 7.74, "r²SCAN-D4": 7.77, "B2GP-PLYP-D3(BJ)": 7.55, "CCSD(T)": 7.71}, "Hartree–Fock_orbitals_[binding_eV,kinetic_eV,electrons]": [[8.6, 30.1, 1, "moved to the ionisation energy"], [10.7, 54.3, 1], [11.0, 56.0, 1], [12.3, 47.3, 1], [12.5, 53.1, 1], [12.9, 51.4, 2], [13.1, 41.4, 1], [13.6, 51.5, 1], [14.1, 59.5, 2], [14.5, 45.2, 2], [14.9, 37.2, 2], [15.0, 49.7, 2], [16.6, 44.0, 2], [17.8, 43.3, 2], [17.9, 31.1, 2], [23.1, 40.7, 2], [27.6, 40.5, 2], [31.9, 80.4, 1], [33.7, 84.4, 1], [36.1, 70.9, 2], [48.6, 51.4, 2], [51.6, 49.3, 1], [54.6, 49.7, 3], [81.4, 33.1, 1], [85.3, 32.7, 1], [306.3, 435.9, 4], [559.4, 794.5, 4]], "BEB_cross_section_Å²": {"8 eV": 0.0426, "10 eV": 0.308, "12 eV": 0.637, "15 eV": 1.57, "20 eV": 4.07, "30 eV": 7.88, "50 eV": 11.3, "70 eV": 12.2, "100 eV": 12.2, "200 eV": 10.1, "500 eV": 6.17, "1000 eV": 3.8}, "its_peak": {"eV": 84, "Å²": 12.4}, "BEB_rate_coefficient_for_Maxwellian_electrons_m³_per_s": {"kT = 2 eV": {"value": 4.1e-16, "with_the_methods'_highest_and_lowest_ionisation_energies": [3.8e-16, 4.3e-16]}, "kT = 3 eV": {"value": 2.6e-15, "with_the_methods'_highest_and_lowest_ionisation_energies": [2.5e-15, 2.7e-15]}, "kT = 5 eV": {"value": 1.6e-14, "with_the_methods'_highest_and_lowest_ionisation_energies": [1.5e-14, 1.6e-14]}, "kT = 10 eV": {"value": 8e-14, "with_the_methods'_highest_and_lowest_ionisation_energies": [8e-14, 8.1e-14]}}, "on_G₀W₀'s_levels": {"G₀W₀_levels_[binding_eV,kinetic_eV,electrons,make-up]": [[7.8, 30.4, 1, "48% Mo 5s, 28% Mo 4d"], [9.1, 55.4, 2, "74% Mo 4d, 20% O 2p"], [11.1, 51.9, 1, "65% O 2p"], [11.1, 57.5, 1, "69% O 2p"], [11.3, 55.5, 1, "54% O 2p, 20% Mo 4d"], [11.4, 49.8, 1, "47% O 2p, 25% Mo 4d"], [11.9, 63.8, 1, "78% O 2p"], [12.3, 61.1, 1, "72% O 2p"], [12.6, 57.7, 1, "59% O 2p, 22% Mo 4d"], [12.7, 49.5, 2, "53% O 2p, 22% Mo 4d"], [12.9, 55.6, 1, "50% O 2p, 25% Mo 4d"], [13.9, 36.6, 4, "41% C 2p, 29% H 1s"], [15.1, 42.8, 2, "48% C 2p, 32% O 2p"], [16.4, 43.6, 2, "38% O 2p, 36% C 2p"], [16.5, 31.1, 2, "54% C 2p, 22% H 1s"], [20.8, 42.3, 2, "31% C 2s, 29% H 1s"], [24.3, 42.3, 2, "50% C 2s, 26% H 1s"], [27.3, 83.9, 2, "81% O 2s"], [30.6, 70.9, 2, "64% O 2s"], [44.6, 50.9, 2, "99% Mo 4p", "DFT's"], [47.0, 49.9, 3, "97% Mo 4p", "DFT's"], [47.7, 49.4, 1, "93% Mo 4p", "DFT's"], [72.5, 33.2, 1, "97% Mo 4s", "DFT's"], [74.2, 33.1, 1, "98% Mo 4s", "DFT's"], [280.4, 435.5, 4, "99% C 1s", "DFT's"], [523.1, 793.8, 4, "100% O 1s", "DFT's"]], "BEB_cross_section_Å²": {"8 eV": 0.0183, "10 eV": 0.374, "12 eV": 0.957, "15 eV": 2.53, "20 eV": 5.6, "30 eV": 9.9, "50 eV": 13.5, "70 eV": 14.5, "100 eV": 14.3, "200 eV": 11.7, "500 eV": 7.03, "1000 eV": 4.31}, "its_peak": {"eV": 79, "Å²": 14.5}, "BEB_rate_coefficient_for_Maxwellian_electrons_m³_per_s": {"kT = 2 eV": 5.6e-16, "kT = 3 eV": 3.7e-15, "kT = 5 eV": 2.1e-14, "kT = 10 eV": 1e-13}, "agreement": "Its first level, at 7.84 eV, is 2% above ωB97M-V's vertical ionisation energy without its spin–orbit shift. Its peak is 18% above that on Hartree–Fock's levels, and its rate at kT = 3 eV is 41% above theirs."}, "in_ωB97M-V": {"dipole_moment_D": 2.93, "mean_polarisability_Å³": 12.0}, "atoms_in_ωB97X-D3(BJ)_Å": "Mo 0.000 0.000 0.000; O 1.003 0.159 1.332; C 1.216 2.649 -1.903; C -0.026 1.953 -2.432; O -0.389 0.852 -1.626; H 1.480 3.499 -2.539; H 2.063 1.959 -1.882; H 1.047 3.019 -0.888; H -0.873 2.647 -2.464; H 0.142 1.586 -3.450", "run_times": ["ωB97X-D3(BJ) relaxations of a neutral species, with its vibrations, and its single points in four functionals and with spin–orbit coupling, and its ions at that structure, its Hartree–Fock orbitals and its dipole in small fields, in PySCF (10 atoms): 1,925 s on 4 vCPUs (AMD EPYC).", "ωB97X-D3(BJ) single points of a neutral and its cation, with the neutral's Hartree–Fock orbitals and G0W0 levels, in PySCF (10 atoms): 107 s on 4 vCPUs (Intel Xeon)."]}